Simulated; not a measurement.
{"formula": "TlPuGeO5", "space_group": "P-1", "property": "relaxed structure and formation energy", "method": {"name": "r²SCAN", "program": "dft", "known_error": "On compounds of Pa to Cm in our tests, with or without rVV10, it missed over 50 measured formation enthalpies by 0.07 to 0.08 eV per atom and 147 volumes by 2.2% on average."}, "notes": ["A learned potential took the relaxation's first steps, and DFT finished it. No distortion of lower symmetry was looked for, except any that an order of spins or orbitals brings, so the crystal may be unstable against one.", "The values with spin–orbit coupling rest on a further run, with no atom moved and the spins started along c. All the others leave it out. With Pa to Cm we haven't tested the coupling's effect on the formation energy against measurement, and it can differ much between functionals and between programs.", "The hull is built from a list of measured and predicted phases of these elements, in the same method. Most of those were relaxed by a learned potential and then loosely by DFT, which in a few left the potential's cell as it was.", "In our tests the cohesive energies of Th to Cm missed by up to 1 eV per atom.", "Without spin–orbit coupling, which lowers free atoms of Tl, Pb, Bi and Po, the cohesive energy is too high.", "The density takes Pu's mass number as 244.", "A label such as Pu1 counts that element's sites, in the structure's order.", "Our list of phases has no other structure of this formula, so none was compared.", "A partly filled 5f shell has several states in r²SCAN, and a calculation can end in one that is up to 0.1 eV per atom above the lowest, with another gap and another ranking of the magnetic orders. An order of the 5f electrons can distort a crystal far more here than it really does: in our tests it strained a cubic one by 3.5%.", "The moments on plutonium are the spins alone, without the orbital moment, which opposes the spin and is usually as large or larger. The real moments on plutonium, and their order, may be quite different, or they may vanish.", "Plutonium has no stable isotope, so this crystal is radioactive.", "r²SCAN can choose the wrong magnetic order, or give one to a crystal that really has none."], "values": {"formation_energy_eV_per_atom": -2.139, "energy_above_hull_meV_per_atom": 92, "cohesive_energy_eV_per_atom": 5.07, "band_gap_eV": 0.92, "gap_is_direct": false, "least_direct_gap_eV": 0.99, "density_g_per_cm3": 8.18, "volume_Å3_per_atom": 15.26, "magnetic_order": "ferromagnetic", "kind_of_order_is_decided_in_this_method": true, "net_moment_μB_per_formula_unit": 3.0, "formation_energy_with_spin_orbit_eV_per_atom": -2.159, "band_gap_with_spin_orbit_eV": 0.91, "dimensions_of_bonding": 3, "is_polar": false, "nearest_neighbours_Å": {"Ge–O": 1.75, "Pu–O": 2.03, "Tl–O": 2.76}, "neighbours": {"Tl": "7 O at 2.76 to 3.11 Å [4 more O at 3.41 to 3.51 Å]", "Pu1 and Pu2": "6 O at 2.03 to 2.24 Å [PuO₆ octahedron, uneven bonds, angles 85 to 95°]", "Ge": "4 O (1 at 1.75, 2 at 1.76 and 1 at 1.78 Å) [GeO₄ tetrahedron, angles 107 to 115°]", "O1": "2 Pu at 2.03 and 2.16 Å (138° apart) and 1 Tl at 2.76 Å", "O2 and O4": "1 Ge at 1.76 to 1.78 Å, 1 Pu at 2.12 to 2.24 Å and 2 Tl at 2.78 to 3.11 Å", "O3 and O5": "1 Ge at 1.75 to 1.76 Å, 1 Pu at 2.14 to 2.19 Å and 1 Tl at 2.82 to 2.90 Å"}, "shortest_distances_of_other_pairs_Å": {"Tl–Ge": 3.5, "Pu–Ge": 3.59, "Tl–Pu": 3.69, "Ge–Ge": 3.87, "Pu–Pu": 3.91, "Tl–Tl": 3.94}, "lowest_mixture_of_other_formulas": [{"formula": "PuO2", "space_group": "Fm-3m", "share_of_atoms": 0.375, "formation_energy_eV_per_atom": -3.581, "structure_is_from": "the Materials Project"}, {"formula": "Tl2Ge2O7", "space_group": "Fd-3m", "share_of_atoms": 0.344, "formation_energy_eV_per_atom": -1.352, "structure_is_from": "the Materials Project"}, {"formula": "Tl8Ge5O14", "space_group": "R-3c", "share_of_atoms": 0.211, "formation_energy_eV_per_atom": -1.406, "structure_is_from": "the Materials Project"}, {"formula": "GeO2", "space_group": "P4_2/mnm", "share_of_atoms": 0.07, "formation_energy_eV_per_atom": -1.818, "structure_is_from": "the Materials Project"}], "energy_above_that_mixture_meV_per_atom": 92}, "structure": {"cell": {"a": 5.853, "b": 6.227, "c": 7.822, "alpha": 111.79, "beta": 99.17, "gamma": 105.53}, "sites": [["Tl", "2i", 0.3524, 0.6688, 0.1939], ["Pu", "1a", 0, 0, 0], ["Pu", "1b", 0, 0, 0.5], ["Ge", "2i", 0.3151, 0.6783, 0.6969], ["O", "2i", 0.0183, 0.1348, 0.7834], ["O", "2i", 0.0942, 0.7018, 0.8291], ["O", "2i", 0.2602, 0.3638, 0.5628], ["O", "2i", 0.2912, 0.8449, 0.5604], ["O", "2i", 0.3884, 0.1921, 0.1363]], "relaxed_in": "r²SCAN", "before_relaxation": {"source": "a calculated one from the Alexandria database", "space_group": "C2/c", "cell": {"a": 7.471, "b": 9.847, "c": 8.019, "beta": 115.55}, "sites": [["Tl", "4e", 0, 0.3325, 0.25], ["Pu", "4a", 0, 0, 0], ["Ge", "4e", 0, 0.6887, 0.25], ["O", "4e", 0, 0.0557, 0.25], ["O", "8f", 0.082, 0.2055, 0.6141], ["O", "8f", 0.1962, 0.4218, 0.8932]]}}, "notes_on_the_results": {"notes": ["The crystal's relaxation began in space group C2/c with 16 atoms in the primitive cell, and didn't keep that symmetry.", "Through its 7 O, Tl shares edges with 2 Tl, 4 Pu and 1 Ge, and corners with 4 Ge. Through its 6 O, each Pu shares edges with 4 Tl, and corners with 2 Pu (Pu–O–Pu 138°) and 4 Ge. Through its 4 O, Ge shares an edge with 1 Tl, and corners with 4 Tl and 4 Pu.", "The formation energy is relative to hcp Tl, distorted δ-Pu (not its usual form, antiferromagnetic in r²SCAN, unlike the real metal), diamond Ge and O₂ molecules.", "The band gap is indirect, from a point near k = (0.25, 0.06, 0.27) to the zone-boundary point k = (0, 0.5, 0). Both edges of the gap belong to the majority spin. The least direct gap within one spin lies at the zone-boundary point k = (0.5, 0, 0). r²SCAN puts the filled 5f levels of plutonium too high and the empty ones too low, so the real gap may be much wider than r²SCAN's, as it was by 1.5 to 2 eV in our tests of three dioxides. Here k is in the reciprocal axes of the conventional cell.", "Spin–orbit coupling changes the gap by at most a third, and on average narrows the direct gaps by under a third of the least one, so the bands are taken not to be inverted by it."]}, "run_times": {"relaxation_and_ground_state": ["The learned potential PET-OMat, first guess at the structure, which DFT may not use (16 atoms): 12 s on 4 vCPUs (AMD EPYC).", "r²SCAN single point, 2 runs (16 atoms): 35 s (84 k-points, light settings) and 4.5 min (36 k-points, spin-polarised) on 4 vCPUs (Intel Xeon).", "r²SCAN single point, 33 runs (spin-polarised): from 32 s (16 atoms, 96 k-points, light settings) to 16 min (32 atoms, 144 k-points) on 16 vCPUs, summing to 2.8 h.", "r²SCAN single point, 2 runs (64 atoms, spin-polarised): 8.1 min (24 k-points, light settings) and 47 min (72 k-points) on 32 vCPUs (Intel Xeon).", "r²SCAN relaxation, with its SCF unconverged, 2 runs (spin-polarised): 75 s (16 atoms, 84 k-points) and 7.2 min (32 atoms, 40 k-points) on 16 vCPUs (Intel Xeon).", "r²SCAN relaxation, 6 runs (spin-polarised): from 3.7 min (32 atoms, 40 k-points, 3 steps) to 3.7 h (64 atoms, 72 k-points, 15 steps) on 16 vCPUs, summing to 5.7 h.", "r²SCAN relaxation (32 atoms, 40 k-points, spin-polarised, 16 steps): 61 min on 32 vCPUs (Intel Xeon).", "r²SCAN single point with band energies, 3 runs (16 atoms, spin-polarised): from 56 s (60 k-points, bands at 20 k-points) to 2.5 min (175 k-points, bands at 61 k-points) on 16 vCPUs (Intel Xeon), summing to 5.9 min.", "r²SCAN+SOC single point with band energies, 2 runs (16 atoms, 60 k-points): 6.8 min (bands at 20 k-points) and 14 min (with a search for the band edges over many further k-points) on 16 vCPUs (Intel Xeon).", "Together these used 208 vCPU-hours."]}}